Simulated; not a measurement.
{"formula": "HfV2", "space_group": "P6_3/mmc", "property": "magnetic ground state among collinear orders", "method": {"name": "r²SCAN", "program": "dft", "known_error": "On metals of V to Ni other than oxides and halides in our tests, it told rightly whether a magnet has a net moment or is an antiferromagnet in 82 of 96, made strong magnets' net moments 14% too large on average, and gave moments to 13 of 22 that have no magnetic order. Its competing phases and elements may have used any of our builds. Put on one zero, their energies agreed within 0.13 meV per atom in nine of ten, but about one magnetic run in fifty ended in another state."}, "notes": ["The moments are spins alone, and a site's is that within a sphere whose radius is about 0.4 of its atom's shortest bond.", "A label such as V1 counts that element's sites, in the structure's order.", "The values with spin–orbit coupling rest on a further run, with no atom moved and the spins started along c. All the others leave it out.", "Plain r²SCAN's moments in the antiferromagnetic metals that we tested were about right where the measured ones are large, but 1 to 2 μB too high where those are about 2 μB or less. Plain r²SCAN also gives moments, small or large, to many metals that have no magnetic order.", "r²SCAN's large moments on V made several metals' volumes over 5% too large in our tests."], "caution": "Some of these results are doubtful; see the notes after them.", "structure": {"cell": {"a": 5.301, "c": 8.222}, "sites": [["Hf", "4f", "1/3", "2/3", 0.0626], ["V", "2a", 0, 0, 0], ["V", "6h", 0.8287, 0.6574, 0.25]], "relaxed_in": "r²SCAN", "starting_structure": "a calculated one from the Open Quantum Materials Database"}, "values": {"magnetic_order": "antiferromagnetic", "kind_of_order_is_decided_in_this_method": false, "net_moment_μB_per_formula_unit": 0.0, "site_moments_μB": {"Hf": [0.09, -0.09], "V1": [1.57, -1.57], "V2": [1.09, -1.09, 0.81, -0.81]}, "with_spin_orbit": {"sizes_of_spin_moments_μB": {"V": {"from": 0.8, "to": 1.56}}}, "without_it_on_the_same_k_points": {"sizes_of_spin_moments_μB": {"V": {"from": 0.81, "to": 1.57}}}, "list_of_orders": [{"order": "the ground state's order (spins opposed in 2/3 of the V2–V2 pairs at 2.58 Å and all of the V1–V2 pairs at 2.59 Å)", "energy_meV_per_magnetic_atom": -13.1}, {"order": "spins opposed in none of the V2–V2 pairs at 2.58 Å and all of the V1–V2 pairs at 2.59 Å", "energy_meV_per_magnetic_atom": -5.7}, {"order": "parallel spins (0.2 to 1.2 μB on V)", "energy_meV_per_magnetic_atom": 0}]}, "ground_state": {"method": "r²SCAN", "program": "dft", "energy_above_hull_meV_per_atom": 21}, "notes_on_the_results": {"notes": ["By their coarse meshes of k-points, the list's energies can be several meV off.", "The magnetic order is undecided, since the lowest states are too close to rank with confidence. One of them has a net moment of 0.7 μB per formula unit, and the values are for another. Spins are opposed in 2/3 of the V2–V2 pairs at 2.58 Å and in all of the V1–V2 pairs at 2.59 Å.", "This is the lowest state found from 32 collinear starts. The list's distances and energies, per V, are from rougher runs with fewer k-points, on one structure close to the final one. With the two compared states relaxed and with the full k-points, this state lies 9.9 meV per V below parallel spins. The list leaves out further states, from +1.8 up.", "In its magnetic order, a distortion strains the crystal by up to 0.8% and shifts atoms by up to 0.04 Å, which is averaged out in the structure that is given."]}}